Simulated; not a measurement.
{"formula": "NaI", "space_group": "Fm-3m", "property": "the volume at which its energy is least, and the bulk modulus", "method": {"name": "AFQMC on the volume, starting from the crystal as relaxed in r²SCAN+rVV10", "program": "Our DFT code; VASP 6.6.1", "by_quantity": ["bulk modulus: AFQMC, under hydrostatic pressure; in a supercell of 8 atoms, carried to the infinite crystal by the RPA", "volume: AFQMC; in a supercell of 8 atoms, carried to the infinite crystal by the RPA"], "in_general": "Auxiliary-field quantum Monte Carlo (AFQMC), without a constraint, in a supercell of up to 168 electrons, carried to the infinite crystal by Hartree–Fock and the random-phase approximation (RPA). It takes three volumes, without vibrations. For twelve simple crystals its volumes lay 0.9% above the measurements in Goldzak et al. (2022) on average, and r²SCAN's 1.2%. Its bulk moduli missed by 2% (at most 8%), and r²SCAN's by 3%. Our DFT code does the random walk, with harder atomic datasets than a ground state's, at their own cutoff. VASP gives Hartree–Fock and the RPA. Our own scripts choose the supercells, extrapolate in the basis and the k-mesh, and add the parts.", "caveats": ["Our DFT code calculated the energy by auxiliary-field quantum Monte Carlo (AFQMC) at 29.61, 32.72 and 36.17 Å³ per atom, in a supercell of 8 atoms at one k-point, with a basis made from PBEsol's orbitals. VASP carried it to the infinite crystal by the random-phase approximation (RPA) on Hartree–Fock orbitals.", "The errors are judged from the walk's noise, and from our tests on other crystals against measurements and in larger supercells."]}, "notes": ["Our DFT code calculated the energy by auxiliary-field quantum Monte Carlo (AFQMC) at 29.61, 32.72 and 36.17 Å³ per atom, in a supercell of 8 atoms at one k-point, with a basis made from PBEsol's orbitals. VASP carried it to the infinite crystal by the random-phase approximation (RPA) on Hartree–Fock orbitals.", "The errors are judged from the walk's noise, and from our tests on other crystals against measurements and in larger supercells. The curve's shape is r²SCAN+rVV10's: the volume takes only its slope from AFQMC, and the bulk modulus its curvature too."], "structure": {"cell": {"a": 6.397}, "sites": [["Na", "4a", 0, 0, 0], ["I", "4b", 0.5, 0.5, 0.5]], "relaxed_in": "r²SCAN+rVV10", "starting_structure": "a measured one from the Crystallography Open Database"}, "values": {"volume_by_AFQMC_in_Å³_per_atom": 33.01, "correction_by_AFQMC_to_the_volume_in_%": 0.9, "bulk_modulus_by_AFQMC_in_GPa": 17}, "notes_on_the_results": {"notes": ["Volume by AFQMC: 33.01 ± 0.44 Å³ per atom, with the atoms at rest, which is 0.9% larger than r²SCAN+rVV10's 32.72. That makes a = 6.415 ± 0.028 Å. The difference is no more than the error, so it doesn't settle which volume is the larger.", "Bulk modulus by AFQMC: 17 ± 2 GPa, at that volume. On the same path r²SCAN+rVV10 gives 19 GPa, at its own volume.", "From the smallest volume to the largest, AFQMC's energy changes by −10 meV per atom, and r²SCAN+rVV10's by −3. Of AFQMC's, Hartree–Fock gives −121, the RPA's correlation 99 and the walk 12.", "Found in the same way, and set against r²SCAN+rVV10's, the volume with Hartree–Fock alone is far over 5% larger, and with the RPA on Hartree–Fock orbitals it is about 3% larger."], "on_the_method": {"uncertainty_of_the_calculation": {"bulk modulus": "2.0 GPa", "volume": "0.44 Å³ per atom"}}}, "run_times": {"this_calculation": ["Our DFT code, PBEsol ground state (2 atoms, 4×4×4 k-mesh): 1 s on 4 vCPUs (Intel Xeon).", "Our DFT code, r²SCAN+rVV10 relaxation in a fixed cell, 3 runs (2 atoms, 8×8×8 k-mesh, 1 step): 4 to 10 s each on 4 vCPUs (Intel Xeon), summing to 18 s.", "Our DFT code, free-projection AFQMC energy with its PBEsol orbitals, 3 runs (8 atoms, 1 k-point, 56 correlated electrons, 182 orbitals): from 3.8 min (statistical error of 0.5 meV per atom) to 13 min (statistical error of 0.7 meV per atom) on 32 vCPUs, summing to 21 min."]}}